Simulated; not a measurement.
{"formula": "BaLaMn2O6", "space_group": "P4/mmm", "property": "band gap", "method": {"name": "HSE06, without phonons or spin–orbit coupling", "program": "dft", "known_error": "In our tests HSE06 and r²SCAN disagreed on which magnets are half-metals, as on Co₂MnSi and Co₂FeSi, and we have no test of one spin's gap against measurement."}, "notes": ["HSE06 exaggerates a metal's splitting of the spins, and can make a half-metal of one that really has no such gap, or no moments.", "The calculation keeps the crystal's symmetry, so it could miss a gap that needs orbitals or charges to order, or atoms to pair.", "The remaining notes are on the crystal's structure and ground state.", "r²SCAN+U can choose the wrong magnetic order, or give one to a crystal that really has none."], "caution": "The crystal's structure or ground state is in some doubt; see the notes after the results.", "values": {"band_gap_eV": 0.0, "gap_of_one_spin_eV": 3.97, "sizes_of_the_largest_moments_within_atomic_spheres_μB": {"Mn": 3.16}}, "structure": {"cell": {"a": 3.914, "c": 7.815}, "sites": [["Ba", "1a", 0, 0, 0], ["La", "1b", 0, 0, 0.5], ["Mn", "2h", 0.5, 0.5, 0.252], ["O", "1c", 0.5, 0.5, 0], ["O", "1d", 0.5, 0.5, 0.5], ["O", "4i", 0, 0.5, 0.2691]], "relaxed_in": "r²SCAN+U (U = 1.7 eV on Mn)", "starting_structure": "a calculated one from the Materials Project"}, "ground_state": {"method": "r²SCAN+U", "program": "dft", "energy_above_hull_meV_per_atom": 0, "band_gap_eV": 0.0, "magnetic_order": "ferromagnetic"}, "notes_on_the_results": {"notes": ["It is a half-metal in HSE06: the minority spin has a gap of 3.97 eV, with the Fermi level about 1.7 eV above the gap's lower edge.", "In r²SCAN+U it is a half-metal too.", "The remaining notes are on the crystal's structure and ground state.", "The Mn ions lie on a symmetry axis and, by a rough count from the net moment, may have their d level partly filled, and no run started from a Jahn–Teller distortion that alternates from ion to ion. So r²SCAN+U could have missed a gap that needs such a distortion, or an order of the orbitals or charges.", "The crystal comes out as a metal with its U, which suits insulators: a U favours moments, and an order of charges or orbitals that would open a gap can be missed."]}, "run_times": {"this_property": ["HSE06 single point with band energies, 2 runs (10 atoms, 128 k-points, bands at 5 k-points, spin-polarised): 2.3 to 2.9 min each on 16 vCPUs (AMD EPYC).", "PBEsol+U single point, 6 runs (10 atoms, 18 k-points, spin-polarised): 4 to 7 s each on 4 vCPUs (AMD EPYC), summing to 34 s.", "PBEsol+U search for the lowest filling of the orbitals (10 atoms, 18 k-points, spin-polarised, light settings): 33 s on 4 vCPUs (AMD EPYC).", "Together these used 88 vCPU-minutes."]}}